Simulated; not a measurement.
{"formula": "Cu2Al2SeS3", "space_group": "C2", "property": "electronic permittivity and Born charges", "method": {"name": "HSE06 perturbation theory, with the ions held, on the structure from r²SCAN", "program": "dft", "known_error": "In our tests of HSE06 on 19 crystals without moments, the electronic permittivity was typically 2% from the measured one, and at worst 35% too low."}, "notes": ["The indices and the reflectance, at normal incidence, hold well below the gap and above the vibrations, and the polarisability is by Clausius and Mossotti's relation. A single permittivity is a mean over directions, and the single index and the reflectance follow from the mean electronic permittivity. The principal indices are listed lowest first, and the birefringence is their spread.", "Tensors have x along a and y in the plane of a and b, and a Born tensor is that of the atom at its site's listed position, with a row for each direction of the field. An element's sites are numbered in the structure's order.", "The structure's stability wasn't tested in HSE06.", "The remaining notes are on the crystal's structure and ground state.", "r²SCAN puts Cu's and Ag's filled d levels too high, so such a compound's gap is typically 0.6 to 1.1 eV too narrow, and can close."], "values": {"electronic_permittivity": 5.69, "refractive_index": 2.39, "principal_refractive_indices": [2.374, 2.388, 2.394], "birefringence": 0.02, "reflectance_below_the_gap": 0.167, "electronic_polarisability_Å3_per_formula_unit": 22.3, "electronic_permittivity_tensor": [[5.64, 0, 0], [0, 5.7, 0], [0, 0, 5.73]], "born_charges_e": [{"site": "Cu", "mean": 0.74, "tensor": [[0.74, -0.09, -0.04], [-0.04, 0.78, -0.05], [-0.03, 0.05, 0.71]]}, {"site": "Al", "mean": 2.64, "tensor": [[2.68, -0.01, 0.05], [0.03, 2.59, -0.04], [0.05, 0.07, 2.63]]}, {"site": "Se", "mean": -1.54, "tensor": [[-1.2, 0, -0.25], [0, -1.44, 0], [-0.28, 0, -1.98]]}, {"site": "S1", "mean": -1.74, "tensor": [[-2.26, 0, 0.36], [0, -1.63, 0], [0.36, 0, -1.33]]}, {"site": "S2", "mean": -1.74, "tensor": [[-1.69, 0.49, -0.06], [0.55, -1.83, 0.25], [-0.06, 0.28, -1.68]]}]}, "structure": {"cell": {"a": 11.871, "b": 5.365, "c": 5.37, "beta": 116.58}, "sites": [["Cu", "4c", 0.1321, 0, 0.8675], ["Al", "4c", 0.1274, 0.5206, 0.3838], ["Se", "2a", 0, 0.2625, 0], ["S", "2b", 0, 0.7577, 0.5], ["S", "4c", 0.2501, 0.2653, 0.7412]], "relaxed_in": "r²SCAN", "starting_structure": "a calculated one from the Open Quantum Materials Database"}, "ground_state": {"method": "r²SCAN", "program": "dft", "energy_above_hull_meV_per_atom": 5, "magnetic_order": "none"}, "run_times": {"this_property": ["HSE06 single point (8 atoms, 32 k-points): 23 s on 16 vCPUs (AMD EPYC).", "HSE06 DFPT permittivity and Born charges with their ground state, 2 runs (8 atoms): 3.9 min (32 k-points) and 16 min (128 k-points) on 16 vCPUs (AMD EPYC).", "r²SCAN DFPT permittivity and Born charges with their ground state (8 atoms, 32 k-points): 54 s on 4 vCPUs (AMD EPYC).", "r²SCAN DFPT permittivity and Born charges with their ground state (8 atoms, 96 k-points, 192-point k-mesh for the field's response in a reduced basis): 73 s on 16 vCPUs (AMD EPYC).", "Together these used 5.8 vCPU-hours."]}}